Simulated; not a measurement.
{"formula": "VCu2", "space_group": "P6/mmm", "property": "altermagnetism and spin splitting", "method": {"name": "r²SCAN", "program": "dft", "known_error": "Its classing of a given order agreed with a second analysis for all 137 antiferromagnets in our tests, so it is as sure as the calculated order and structure."}, "caution": "The crystal's structure or ground state is in some doubt; see the notes after the results.", "values": {"is_altermagnet": false, "largest_spin_moment_within_a_sphere_μB": 1.21}, "structure": {"cell": {"a": 4.16, "c": 2.432}, "sites": [["V", "1a", 0, 0, 0], ["Cu", "2d", "1/3", "2/3", 0.5]], "relaxed_in": "r²SCAN", "starting_structure": "a calculated one from the Alexandria database"}, "ground_state": {"method": "r²SCAN", "program": "dft", "energy_above_hull_meV_per_atom": 53, "magnetic_order": "antiferromagnetic"}, "notes_on_the_results": {"notes": ["In the calculated order, spins are opposed in all of the V–V pairs at 2.43 Å. The real crystal's pattern can be another.", "It isn't an altermagnet, since a translation takes one spin's atoms to the other's, which makes the two spins' bands the same at every k-point. None of the orders that were searched is one.", "The remaining notes are on the crystal's structure and ground state.", "Only some starts reach its moments, and DFT often gives such a metal moments that the real one lacks, so this one's may not be real."]}}